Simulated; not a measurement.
{"material": "monolayer BiOCl on W(100)", "family": "contacts to monolayer semiconductors", "design": {"channel": "BiOCl", "contact": "W", "face": "(100)"}, "method": "r²SCAN+rVV10 with PAW at 420 eV and 0.1 eV of Gaussian smearing relaxes one sheet on a slab at least 6.5 Å thick, from a structure that the learned potential PET-MAD has chosen and relaxed. A metal's values are the mean of two thicknesses. The free sheet's band edges are HSE06's, with spin–orbit shifts from r²SCAN in VASP.", "check_against_measurements": {"summary": "Against published spectra of 18 monolayers on clean conductors (such as those of Bruix et al.), hole barriers were 0.20 eV off (root mean square, and 0.64 at worst), and the change from one channel to another 0.13 eV off, while three monolayer transistors' electron barriers (Xing et al. and Liu et al.) were 0.16 to 0.63 eV under the calculated ones. The change from one contact to another is much less sure: in those spectra it was 0.23 eV off, no better than predicting no change (0.20), and in devices, mostly of thicker flakes that were calculated as one sheet, it was 0.34 eV off against 0.42, a gain that rests on one laboratory's series, with only 5 of 14 large calculated changes measured at half their size or more. One more measured contact gave no result, as its relaxation didn't settle. A later comparison, with one spectrum each of MoSSe, WSSe, PtTe₂, phosphorene, arsenene and PbI₂ (such as that of Sakano et al.), was worse: their hole barriers were 0.38 eV off (0.73 for phosphorene), and a change of channel 0.41 eV, against 0.73 for predicting none. Beyond those, only the dichalcogenides of Mo and W, PtSe₂, InSe and GaSe were compared. The other properties, the metallic compounds and most of the other contacts weren't.", "properties": {"electron barrier": {"bar": "missed, with an error of 0.23 eV in a change of contact in spectra, against 0.20 for predicting no change, though it met the bar in devices and, over all the spectra, for a change of channel", "least_change_taken_as_resolved": "0.45 eV"}, "hole barrier": {"bar": "missed, with an error of 0.23 eV in a change of contact in spectra, against 0.20 for predicting no change, though it met the bar in devices and, over all the spectra, for a change of channel", "least_change_taken_as_resolved": "0.45 eV"}}, "failed": {"a barrier's change between two contacts, against spectra": "an error in a change of 0.23 eV, against a bar of 0.40 and 0.20 for predicting no change, though it beat that against devices"}}, "no_result": "The atoms were still rearranging after 57 steps of relaxation.", "run_times": ["starting structure from the learned potential PET-MAD, 2 runs (132 to 145 atoms): 87 to 89 s each on 16 vCPUs (AMD EPYC).", "r²SCAN+rVV10 relaxation in our DFT code, 6 runs (132 to 145 atoms): 2,677 to 5,407 s each on 60 vCPUs (AMD EPYC, Intel Xeon)."]}